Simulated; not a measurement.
{"formula": "Ca3Mg2Rh", "space_group": "C2/c", "property": "relaxed structure and formation energy", "method": {"name": "r²SCAN", "program": "dft", "known_error": "On alloys and other crystals with few anions or none in our tests, it missed measured formation enthalpies by 0.05 eV per atom and volumes by 1.5% on average. Its competing phases and elements may have used any of our builds. Put on one zero, their energies agreed within 0.13 meV per atom in nine of ten, but about one magnetic run in fifty ended in another state."}, "notes": ["A learned potential took the relaxation's first steps, and DFT finished it. No distortion of lower symmetry was looked for, except any that an order of spins or orbitals brings, so the crystal may be unstable against one.", "The hull is built from a list of measured and predicted phases of these elements, in the same method. Most of those were relaxed by a learned potential and then loosely by DFT, which in a few left the potential's cell as it was.", "In our tests the cohesive energies of 22 transition metals missed by 0.4 eV per atom on average, and a compound carries its elements' errors in proportion.", "The states at the Fermi level are averaged over about 0.1 eV.", "A label such as Ca1 counts that element's sites, in the structure's order.", "The formation energy is relative to fcc Ca, hcp Mg and fcc Rh.", "Our list of phases has no other structure of this formula, so none was compared."], "caution": "Some of these results are doubtful; see the notes after them.", "values": {"formation_energy_eV_per_atom": -0.18, "energy_above_hull_meV_per_atom": 86, "cohesive_energy_eV_per_atom": 2.7, "band_gap_eV": 0.0, "states_at_fermi_level_per_eV_per_atom": 0.62, "unenhanced_sommerfeld_coefficient_mJ_per_K2_per_mol_of_atoms": 1.47, "density_g_per_cm3": 2.76, "volume_Å3_per_atom": 27.24, "magnetic_order": "none", "dimensions_of_bonding": 3, "is_polar": false, "nearest_neighbours_Å": {"Ca–Rh": 2.73, "Mg–Rh": 2.79}, "neighbours": {"Ca1": "1 Rh at 2.73 Å, 6 Mg (2 at 3.24, 2 at 3.44 and 2 at 3.54 Å) and 4 Ca (2 at 3.54 and 2 at 3.70 Å)", "Ca2": "2 Rh at 2.99 and 3.03 Å, 5 Ca at 3.28 to 3.76 Å and 4 Mg (1 at 3.34, 2 at 3.43 and 1 at 3.52 Å)", "Mg": "2 Rh at 2.79 and 3.28 Å, 1 Mg at 2.94 Å and 7 Ca at 3.24 to 3.54 Å", "Rh": "5 Ca (1 at 2.73, 2 at 2.99 and 2 at 3.03 Å) and 4 Mg (2 at 2.79 and 2 at 3.28 Å)"}, "lowest_mixture_of_other_formulas": [{"formula": "Ca5Rh", "space_group": "Pnma", "share_of_atoms": 0.4, "formation_energy_eV_per_atom": -0.215, "structure_is_from": "the Materials Project"}, {"formula": "CaMg2Rh", "space_group": "Pnma", "share_of_atoms": 0.4, "formation_energy_eV_per_atom": -0.385, "structure_is_by_analogy": true}, {"formula": "CaMg2", "space_group": "P6_3/mmc", "share_of_atoms": 0.2, "formation_energy_eV_per_atom": -0.131, "structure_is_from": "the Materials Project"}], "energy_above_that_mixture_meV_per_atom": 86}, "structure": {"cell": {"a": 8.33, "b": 10.243, "c": 7.952, "beta": 105.55}, "sites": [["Ca", "4e", 0, 0.0827, 0.25], ["Ca", "8f", 0.1584, 0.4189, 0.9669], ["Mg", "8f", 0.1623, 0.2115, 0.6296], ["Rh", "4e", 0, 0.3488, 0.25]], "relaxed_in": "r²SCAN", "before_relaxation": {"source": "a calculated one from the Alexandria database", "space_group": "C2/c", "cell": {"a": 10.322, "b": 9.007, "c": 8.122, "beta": 115.14}, "sites": [["Ca", "4e", 0, 0.0279, 0.25], ["Ca", "8f", 0.125, 0.4012, 0.9728], ["Mg", "8f", 0.196, 0.2345, 0.6283], ["Rh", "4e", 0, 0.3327, 0.25]]}}, "notes_on_the_results": {"notes": ["The crystal's relaxation moved far from the starting structure.", "No moments survive from a start with parallel spins."]}, "run_times": {"relaxation_and_ground_state": ["The learned potential PET-MAD, first guess at the structure, which DFT may not use (12 atoms): 16 s on 4 vCPUs (AMD EPYC).", "r²SCAN single point, 2 runs (12 atoms): 14 s (120 k-points, light settings) and 31 s (32 k-points, spin-polarised) on 4 vCPUs (AMD EPYC).", "r²SCAN single point, 2 runs (12 atoms): 10 s (120 k-points, spin-polarised, light settings) and 13 s (288 k-points) on 16 vCPUs (AMD EPYC).", "r²SCAN relaxation, 2 runs (12 atoms): 13 s (128 k-points, 5 steps) and 51 s (120 k-points, 12 steps) on 16 vCPUs (AMD EPYC).", "r²SCAN single point with band energies (12 atoms, 144 k-points, bands at 205 k-points): 25 s on 16 vCPUs (AMD EPYC).", "Together these used 34 vCPU-minutes."]}}